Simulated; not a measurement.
{"material": "CdMo6Se8", "space_group": "R-3 (148)", "method": "Plane-wave PAW DFT in our DFT code, on a perfect, fully ordered crystal, which may really be disordered, or stable only at another pressure or temperature. The main method, r²SCAN, relaxed it at 0 K within its space group, and searched its primitive cell for a lower electronic or magnetic state. Its Fermi surface is in r²SCAN, PBEsol, LAK (the meta-GGA of Lebeda, Aschebrock and Kümmel), HSE06 and r²SCAN with spin–orbit coupling, all from that structure and any moments, with no further search. Spin–orbit coupling is left out unless it's named. The interpolated bands were cut into sheets at a row of energies, for a thermal mean at 295 K, and Chambers's formula was summed over the electrons' semiclassical orbits on them, without magnetic breakdown. Except in any section on phonons, the scattering isn't calculated. Every state is assumed to have either the same mean free path λ or the same relaxation time, whose size then cancels from the weak-field Hall coefficient.", "definitions": "The Hall tensor R is that of E = (R B) × J, and is negative for electrons. Its mean is a third of its trace. The Hall density is 1/|eR|, from that mean, and counts the carriers only for a single round pocket. ρλ is the resistivity times an equal path, and its mean is that of the mean conductivity. The Hall mobility is the size of the mean R over the mean resistivity, so in an anisotropic metal it mixes directions. It's left out where the anisotropy is extreme, or puts it above the mobility for every choice of axes. The ballistic conductance is per area of the named plane. x lies along a, y in the plane of a and b, and z at right angles to both.", "tests": "Our tests, as shares of a Hall tensor's largest component (or of 0.5e-10 m³/C, if that is more), for assumed scattering: in the main method, finer meshes and sheets moved about 4,000 metals' tensors at 0 K by a median 0.3%, about one in 100 by over 10%, and the worst by 56%. Our own sum over the triangles stands in for the orbits where the usual sheets failed, where ρλ differs over tenfold between directions, or where the tensors at 0 and 295 K lie very far apart. In PBEsol, VASP with BoltzTraP2 repeated 131 cells of up to 8 atoms within a median 2.5% for equal paths and 5% for equal times, though a tenth were over about 20% off, and the worst 73%. The finer settings moved the mean transverse magnetoresistance at 100 T nm by a median 0.3% of itself and up to 20%, where it's over 0.001%. HSE06's k-mesh is twice as coarse as the others', and neither it nor the phonons' meshes were tested.", "lab_check": "Our Hall coefficients missed their lab check, which was fixed beforehand for equal paths. In 15 nonmagnetic compounds at room temperature, two of them silicides and none an aluminide, the main method's differed from the measured ones by a median 59%, with one sign wrong, and 5 of 14 elements' signs were wrong too. For equal times the compounds' differed by 57%, with no sign wrong. With the phonons' own scattering they differed by 39%, with no sign wrong, in the 14 that gave a value. Most of the measurements are of films or were read off figures, and three doubtful ones were left out. Other studies of three of our worst misses, which we looked for only afterwards, differ from those used by up to tenfold and lie nearer to ours, so these figures may overstate our errors up to twofold.", "series": ["Crystals in R-3 with 6 Mo, 2+6 Se and 1 X in the primitive cell: Hall coefficients"], "doubts": ["Some of these results are doubtful; see the notes after them."], "with_the_phonons'_scattering": "Its phonons weren't calculated, so its stability is unchecked too.", "Hall_coefficient_at_295_K_for_assumed_scattering_1e-10_m3_C": {"r²SCAN": {"equal_mean_free_paths": {"field along a": 6.96, "field along c": 6.49, "mean": 6.8}, "equal_relaxation_times": {"field along a": 9.98, "field along c": 19.6, "mean": 13.2}}, "PBEsol": {"equal_mean_free_paths": {"field along a": 6.44, "field along c": 4.9, "mean": 5.93}, "equal_relaxation_times": {"field along a": 6.44, "field along c": 8.54, "mean": 7.14}}, "LAK": {"equal_mean_free_paths": {"field along a": 7.61, "field along c": 6.84, "mean": 7.35}, "equal_relaxation_times": {"field along a": 11.1, "field along c": 25.0, "mean": 15.7}}, "HSE06": {"equal_mean_free_paths": {"field along a": 6.59, "field along c": 12.1, "mean": 8.44}, "equal_relaxation_times": {"field along a": 10.6, "field along c": 34.5, "mean": 18.6}}, "r²SCAN with spin–orbit coupling": {"equal_mean_free_paths": {"field along a": 10.8, "field along c": 8.25, "mean": 9.93}, "equal_relaxation_times": {"field along a": 17.7, "field along c": 20.0, "mean": 18.5}}}, "its_mean_for_equal_paths": {"sign": "All 5 methods with a value have it positive, though they share that assumption.", "range_across_methods_1e-10_m3_C": 4.0, "as_percent_of_their_mean_size": 52.0}, "from_that_mean": {"r²SCAN": {"sign": "as of holes", "Hall_density_1e22_per_cm3": 0.918, "Hall_density_per_atom": 0.193, "Hall_mobility_for_each_nm_of_path_cm2_V_s": 1.5}, "PBEsol": {"sign": "as of holes", "Hall_density_1e22_per_cm3": 1.05, "Hall_density_per_atom": 0.222, "Hall_mobility_for_each_nm_of_path_cm2_V_s": 1.43}, "LAK": {"sign": "as of holes", "Hall_density_1e22_per_cm3": 0.849, "Hall_density_per_atom": 0.179, "Hall_mobility_for_each_nm_of_path_cm2_V_s": 1.54}, "HSE06": {"sign": "as of holes", "Hall_density_1e22_per_cm3": 0.74, "Hall_density_per_atom": 0.156, "Hall_mobility_for_each_nm_of_path_cm2_V_s": 1.45}, "r²SCAN with spin–orbit coupling": {"sign": "as of holes", "Hall_density_1e22_per_cm3": 0.629, "Hall_density_per_atom": 0.132, "Hall_mobility_for_each_nm_of_path_cm2_V_s": 1.94}}, "by_band_in_r²SCAN_for_equal_paths": {"about": "The bands near the Fermi level, upwards in energy, but for those with next to no part. Two that a screw axis sticks together on a face of the zone count as one.", "bands": [{"percent_of_the_conductivity": 0.0, "part_of_the_mean_Hall_coefficient_1e-10_m3_C": 0.007}, {"percent_of_the_conductivity": 56.3, "part_of_the_mean_Hall_coefficient_1e-10_m3_C": 18.8}, {"percent_of_the_conductivity": 43.6, "part_of_the_mean_Hall_coefficient_1e-10_m3_C": -12.0}]}, "magnetoresistance": {"about": "The rise of the resistivity in a field, in % and to no finer than 0.001, for equal paths. It depends only on the field times the path. A mean is over fields and currents along x, y and z. These values have no lab check.", "transverse_mean": {"r²SCAN": {"100 T nm": 2.0, "1000 T nm": 55.0}, "PBEsol": {"100 T nm": 1.9, "1000 T nm": 51.0}, "LAK": {"100 T nm": 2.0, "1000 T nm": 57.0}, "HSE06": {"100 T nm": 2.5, "1000 T nm": 69.0}, "r²SCAN with spin–orbit coupling": {"100 T nm": 1.4, "1000 T nm": 52.0}}, "longitudinal_mean": {"r²SCAN": {"100 T nm": 1.2, "1000 T nm": 27.0}, "PBEsol": {"100 T nm": 1.2, "1000 T nm": 30.0}, "LAK": {"100 T nm": 1.1, "1000 T nm": 24.0}, "HSE06": {"100 T nm": 1.3, "1000 T nm": 22.0}, "r²SCAN with spin–orbit coupling": {"100 T nm": 0.74, "1000 T nm": 23.0}}, "in_r²SCAN_at_100_T_nm": {"field along x": {"current along x": 1.3, "current along y": 2.5, "current along z": 2.3}, "field along y": {"current along x": 2.4, "current along y": 1.3, "current along z": 2.3}, "field along z": {"current along x": 1.3, "current along y": 1.3, "current along z": 0.89}}}, "Fermi_surface": {"r²SCAN": {"rho_lambda_1e-16_ohm_m2": {"along a": 48.0, "along c": 40.6, "mean": 45.2}, "mean_speed_1e5_m_s": 1.63, "ballistic_conductance_1e15_S_m2": {"(0001)": 0.178, "(10-10)": 0.159, "(11-20)": 0.157, "(10-11)": 0.165}}, "PBEsol": {"rho_lambda_1e-16_ohm_m2": {"along a": 42.6, "along c": 39.4, "mean": 41.5}, "mean_speed_1e5_m_s": 1.7, "ballistic_conductance_1e15_S_m2": {"(0001)": 0.187, "(10-10)": 0.178, "(11-20)": 0.174, "(10-11)": 0.179}}, "LAK": {"rho_lambda_1e-16_ohm_m2": {"along a": 51.6, "along c": 41.7, "mean": 47.8}, "mean_speed_1e5_m_s": 1.55, "ballistic_conductance_1e15_S_m2": {"(0001)": 0.17, "(10-10)": 0.149, "(11-20)": 0.147, "(10-11)": 0.157}}, "HSE06": {"rho_lambda_1e-16_ohm_m2": {"along a": 58.9, "along c": 56.3, "mean": 58.0}, "mean_speed_1e5_m_s": 1.88, "ballistic_conductance_1e15_S_m2": {"(0001)": 0.129, "(10-10)": 0.127, "(11-20)": 0.126, "(10-11)": 0.13}}, "r²SCAN with spin–orbit coupling": {"rho_lambda_1e-16_ohm_m2": {"along a": 54.3, "along c": 45.9, "mean": 51.2}, "mean_speed_1e5_m_s": 1.51, "ballistic_conductance_1e15_S_m2": {"(0001)": 0.156, "(10-10)": 0.141, "(11-20)": 0.139, "(10-11)": 0.147}}}, "at_0_K": {"Hall_coefficient_1e-10_m3_C": {"r²SCAN": {"equal_mean_free_paths": {"field along a": 8.33, "field along c": 3.07, "mean": 6.58}, "equal_relaxation_times": {"field along a": 8.68, "field along c": 21.7, "mean": 13.0}}, "PBEsol": {"equal_mean_free_paths": {"field along a": 19.7, "field along c": 6.45, "mean": 15.3}, "equal_relaxation_times": {"field along a": 24.3, "field along c": 11.5, "mean": 20.1}}, "LAK": {"equal_mean_free_paths": {"field along a": 8.51, "field along c": 3.05, "mean": 6.69}, "equal_relaxation_times": {"field along a": 8.82, "field along c": 27.0, "mean": 14.9}}, "HSE06": {"equal_mean_free_paths": {"field along a": 13.1, "field along c": 13.0, "mean": 13.0}, "equal_relaxation_times": {"field along a": 6.0, "field along c": 39.8, "mean": 17.3}}, "r²SCAN with spin–orbit coupling": {"equal_mean_free_paths": {"field along a": 17.2, "field along c": 5.84, "mean": 13.4}, "equal_relaxation_times": {"field along a": 24.0, "field along c": 23.3, "mean": 23.8}}}, "largest_change_of_a_component_with_finer_meshes_and_sheets_in_r²SCAN": {"equal_mean_free_paths": {"1e-10_m3_C": 0.019, "percent_of_the_largest_component": 0.2}, "equal_relaxation_times": {"1e-10_m3_C": 0.1, "percent_of_the_largest_component": 0.5}}}, "copper_calculated_likewise": {"Hall_coefficient_at_295_K_1e-10_m3_C": {"with_the_phonons'_scattering": {"r²SCAN": -0.399, "PBEsol": -0.389, "RPBE": -0.477}, "equal_mean_free_paths": {"r²SCAN": -0.357, "PBEsol": -0.358, "LAK": -0.35, "HSE06": -0.375}, "equal_relaxation_times": {"r²SCAN": -0.452, "PBEsol": -0.453, "LAK": -0.444, "HSE06": -0.472}}, "transverse_magnetoresistance_at_100_T_nm_percent": {"r²SCAN": 0.027, "PBEsol": 0.027, "LAK": 0.027, "HSE06": 0.028}}, "structure_in_r²SCAN": {"conventional_cell": {"lengths_A": [9.8069, 9.8069, 11.3691], "angles_deg": [90.0, 90.0, 120.0]}, "primitive_vectors_A": [[4.9035, 2.831, 3.7897], [-4.9035, 2.831, 3.7897], [0.0, -5.662, 3.7897]], "fractional_sites": [["Cd", 0.0, 0.0, 0.0], ["Mo", 0.419, 0.5524, 0.2371], ["Mo", 0.2371, 0.419, 0.5524], ["Mo", 0.5524, 0.2371, 0.419], ["Mo", 0.581, 0.4476, 0.7629], ["Mo", 0.7629, 0.581, 0.4476], ["Mo", 0.4476, 0.7629, 0.581], ["Se", 0.2272, 0.2272, 0.2272], ["Se", 0.7728, 0.7728, 0.7728], ["Se", 0.2647, 0.626, 0.8746], ["Se", 0.8746, 0.2647, 0.626], ["Se", 0.626, 0.8746, 0.2647], ["Se", 0.7353, 0.374, 0.1254], ["Se", 0.1254, 0.7353, 0.374], ["Se", 0.374, 0.1254, 0.7353]]}, "notes_on_the_results": {"doubts": ["In HSE06 the program warned of a possible lower state, with a gap or unpaired spins, though true metals can get that warning too. None was searched for.", "In r²SCAN its bands' parts of the mean Hall coefficient for equal paths nearly cancel, so unequal scattering could change even its sign."]}, "run_times": ["r²SCAN relaxation of the crystal, with a search for lower electronic states, in our DFT code (15 atoms): 678 s on 32 vCPUs (Intel Xeon).", "r²SCAN Fermi sheets at 295 K, with their orbits in a magnetic field, in our DFT code (15 atoms): 87 s on 16 vCPUs (AMD EPYC).", "r²SCAN Fermi sheets at 0 K, with their orbits in a magnetic field, in our DFT code, 2 runs (15 atoms): 44 to 72 s each on 16 vCPUs (AMD EPYC).", "PBEsol Fermi sheets at 295 K, with their orbits in a magnetic field, in our DFT code (15 atoms): 104 s on 16 vCPUs (Intel Xeon).", "PBEsol Fermi sheets at 0 K, with their orbits in a magnetic field, in our DFT code (15 atoms): 27 s on 16 vCPUs (AMD EPYC).", "LAK Fermi sheets at 295 K, with their orbits in a magnetic field, in our DFT code (15 atoms): 87 s on 16 vCPUs (AMD EPYC).", "LAK Fermi sheets at 0 K, with their orbits in a magnetic field, in our DFT code (15 atoms): 61 s on 16 vCPUs (Intel Xeon).", "HSE06 Fermi sheets at 295 K, with their orbits in a magnetic field, in our DFT code (15 atoms): 260 s on 16 vCPUs (Intel Xeon).", "HSE06 Fermi sheets at 0 K, with their orbits in a magnetic field, in our DFT code (15 atoms): 74 s on 16 vCPUs (AMD EPYC).", "r²SCAN with spin–orbit coupling Fermi sheets at 295 K, with their orbits in a magnetic field, in our DFT code (15 atoms): 178 s on 16 vCPUs (Intel Xeon).", "r²SCAN with spin–orbit coupling Fermi sheets at 0 K, with their orbits in a magnetic field, in our DFT code (15 atoms): 298 s on 16 vCPUs (AMD EPYC)."]}